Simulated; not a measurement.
{"formula": "Li2CdGeS4", "space_group": "Pmn2_1", "property": "the gap in a hybrid made for molecules, with unscreened exchange at long range", "method": {"name": "a long-range corrected hybrid, starting from the crystal as relaxed in r²SCAN", "program": "dft", "settings": {"hybrid": "CAM-B3LYP"}, "run_in": "CAM-B3LYP", "as_run": ["The DFT code calculated the crystal as relaxed in r²SCAN, with no atom moved, in CAM-B3LYP, which has 19% exact exchange at short range and 65% at long range, with parameters fitted to molecules."], "in_general": "CAM-B3LYP (Yanai et al., 2004) and LC-ωPBE (Vydrov and Scuseria, 2006) lack a crystal's screening. Spin–orbit coupling and zero-point motion are left out. Allowing for those, in our tests CAM-B3LYP's gaps were 1 to 3 eV too wide in semiconductors and main-group oxides, and LC-ωPBE's 4 to 5, reaching 5 and 7 with partly filled d shells. CAM-B3LYP was within about 1 eV in alkali halides and alkaline-earth fluorides. The DFT code gives the levels and the moments. Our own scripts find the band edges, taking levels between the k-mesh's points from a like hybrid of shorter range."}, "notes": ["The DFT code calculated the crystal as relaxed in r²SCAN, with no atom moved, in CAM-B3LYP, which has 19% exact exchange at short range and 65% at long range, with parameters fitted to molecules."], "structure": {"cell": {"a": 7.775, "b": 6.856, "c": 6.403}, "sites": [["Li", "4b", 0.2462, 0.1703, 0], ["Cd", "2a", 0, 0.3513, 0.4987], ["Ge", "2a", 0, 0.6738, 1.001], ["S", "2a", 0, 0.365, 0.8981], ["S", "2a", 0, 0.6926, 0.3473], ["S", "4b", 0.2289, 0.8319, 0.8797]], "relaxed_in": "r²SCAN", "starting_structure": "a measured one from the Crystallography Open Database"}, "values": {"band_gap_by_CAM-B3LYP_in_eV": 6.2}, "notes_on_the_results": {"notes": ["Band gap (CAM-B3LYP): 6.20 eV, direct, at Γ. r²SCAN's own gap is 2.83 eV, and direct."]}, "run_times": {"this_calculation": ["CAM-B3LYP single point (16 atoms, 36 k-points): 57 s on 16 vCPUs (AMD EPYC).", "The DFT code, double-range-separated hybrid single point with band energies (16 atoms, 36 k-points, bands at 8 k-points): 2.3 min on 16 vCPUs (AMD EPYC).", "Together these used 53 vCPU-minutes."]}}